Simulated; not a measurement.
{"formula": "NbNi5Ga4", "space_group": "P4/mmm", "property": "plasma frequency and Fermi velocity", "method": {"name": "r²SCAN", "program": "The DFT code and BoltzTraP2 26.3.1", "known_error": "In our tests on 28 metals, its plasma frequencies missed the measured ones by 13% in the median and were mostly too high, most of all in the magnets Fe and FeSn, at 1.7 and 2.6 times the measured."}, "notes": ["BoltzTraP2 interpolated the bands from 2686 irreducible k-points. The sums over the Fermi surface are at 300 K, without spin–orbit coupling. The plasma frequency is Drude's, unscreened. All electrons are taken to have one mean free path λ, which isn't calculated. Correlations that make electrons heavier are left out."], "values": {"plasma_frequency_eV": 5.95, "rms_fermi_velocity_1e5_m_per_s": 5.61, "resistivity_times_mean_free_path_1e-16_ohm_m2": 8.12, "lowest_plasma_frequency_eV": 4.75, "highest_plasma_frequency_eV": 6.46, "resistivity_times_mean_free_path_along_best_axis_1e-16_ohm_m2": 6.89, "resistivity_times_mean_free_path_along_worst_axis_1e-16_ohm_m2": 12.7}, "structure": {"cell": {"a": 2.834, "c": 15.354}, "sites": [["Nb", "1a", 0, 0, 0], ["Ni", "1d", 0.5, 0.5, 0.5], ["Ni", "2h", 0.5, 0.5, 0.1194], ["Ni", "2h", 0.5, 0.5, 0.3076], ["Ga", "2g", 0, 0, 0.2109], ["Ga", "2g", 0, 0, 0.4039]], "relaxed_in": "r²SCAN", "starting_structure": "a calculated one from the Alexandria database"}, "ground_state": {"method": "r²SCAN", "program": "dft", "energy_above_hull_meV_per_atom": 66, "magnetic_order": "none"}, "notes_on_the_results": {"notes": ["The plasma frequency is 6.46 eV in the ab plane and 4.75 along c, with a root mean square of 5.95. On their own k-mesh, these sums have 0.53 states per eV and atom at the Fermi level.", "The resistivity times λ is 6.89 × 10⁻¹⁶ Ω m² in the ab plane and 12.7 along c, with a harmonic mean of 8.12."]}, "run_times": {"this_property": ["r²SCAN single point with band energies (10 atoms, 392 k-points, bands at 77 k-points): 32 s on 4 vCPUs (Intel Xeon).", "r²SCAN single point with band energies, 10 runs (10 atoms, 392 k-points): from 7 s (bands at 162 k-points) to 23 s (bands at 896 k-points) on 16 vCPUs, summing to 2.4 min.", "BoltzTraP2, band interpolation and Boltzmann transport, 5 runs (10 atoms, 7 bands): from 8 s (77 irreducible k-points) to 72 s (2,686 irreducible k-points) on 4 vCPUs (AMD EPYC), summing to 1.9 min.", "Together these used 47 vCPU-minutes."]}}